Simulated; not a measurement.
{"formula": "Ca2SeS", "space_group": "R-3m", "property": "relaxed structure and formation energy", "method": {"name": "r²SCAN", "program": "dft", "known_error": "On compounds other than oxides and halides in our tests, it missed measured formation enthalpies by 0.06 eV per atom and volumes by 1.6% on average. Its competing phases and elements may have used any of our builds. Put on one zero, their energies agreed within 0.13 meV per atom in nine of ten, but about one magnetic run in fifty ended in another state."}, "notes": ["A learned potential took the relaxation's first steps, and DFT finished it. No distortion of lower symmetry was looked for, except any that an order of spins or orbitals brings, so the crystal may be unstable against one.", "The hull is built from a list of measured and predicted phases of these elements, in the same method. Most of those were relaxed by a learned potential and then loosely by DFT, which in a few left the potential's cell as it was.", "The formation energy is relative to fcc Ca, trigonal Se and orthorhombic S₈.", "Our list of phases has no other structure of this formula, so none was compared.", "The gap in r²SCAN is typically 20 to 30% too narrow, by our tests."], "structure": {"cell": {"a": 4.11, "c": 20.158}, "sites": [["Ca", "6c", 0, 0, 0.2471], ["Se", "3a", 0, 0, 0], ["S", "3b", 0, 0, 0.5]], "relaxed_in": "r²SCAN", "before_relaxation": {"source": "a calculated one from the Alexandria database", "space_group": "R-3m", "cell": {"a": 4.127, "c": 20.244}, "sites": [["Ca", "6c", 0, 0, 0.2469], ["Se", "3a", 0, 0, 0], ["S", "3b", 0, 0, 0.5]]}}, "values": {"formation_energy_eV_per_atom": -2.385, "energy_above_hull_meV_per_atom": 7, "cohesive_energy_eV_per_atom": 4.8, "band_gap_eV": 2.55, "gap_is_direct": false, "least_direct_gap_eV": 3.37, "density_g_per_cm3": 3.23, "volume_Å3_per_atom": 24.58, "magnetic_order": "none", "dimensions_of_bonding": 3, "is_polar": false, "nearest_neighbours_Å": {"Ca–S": 2.87, "Ca–Se": 2.94}, "neighbours": {"Ca": "3 S at 2.87 Å and 3 Se at 2.94 Å [CaS₃Se₃ octahedron]", "Se": "6 Ca at 2.94 Å", "S": "6 Ca at 2.87 Å"}, "lowest_mixture_of_other_formulas": [{"formula": "CaS", "space_group": "Fm-3m", "share_of_atoms": 0.5, "formation_energy_eV_per_atom": -2.461, "structure_is_from": "the Materials Project"}, {"formula": "CaSe", "space_group": "Fm-3m", "share_of_atoms": 0.5, "formation_energy_eV_per_atom": -2.324, "structure_is_from": "the Materials Project"}], "energy_above_that_mixture_meV_per_atom": 7}, "notes_on_the_results": {"notes": ["Through its 3 Se and 3 S, Ca shares edges with 12 Ca, and corners with 6 Ca (Ca–S/Se–Ca 180°).", "The relaxed crystal is itself among the listed phases, one from Alexandria.", "No moments survive from a start with parallel spins.", "The band gap is indirect, from Γ to the zone-boundary point k = (0, 0.5, 1). The least direct gap lies at the zone-boundary point k = (0, 0.5, 1). Here k is in the reciprocal axes of the conventional cell."]}, "run_times": {"relaxation_and_ground_state": ["The learned potential PET-MAD, first guess at the structure, which DFT may not use (4 atoms): 18 s on 4 vCPUs (AMD EPYC).", "r²SCAN single point, 2 runs (4 atoms): 6 s (500 k-points) and 7 s (108 k-points, spin-polarised) on 4 vCPUs (AMD EPYC).", "r²SCAN relaxation (4 atoms, 108 k-points, 5 steps): 9 s on 4 vCPUs (AMD EPYC).", "r²SCAN single point with band energies, 2 runs (4 atoms, 108 k-points): 6 s (bands at 8 k-points) and 8 s (bands at 68 k-points) on 4 vCPUs (AMD EPYC).", "Together these used 3.6 vCPU-minutes."]}}